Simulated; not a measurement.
{"formula": "Zr4GaC2Sb", "space_group": "P-6m2", "property": "Bader charges", "method": {"name": "r²SCAN, with Bader's analysis of the density", "program": "our DFT code", "known_error": "In our tests on over 100 crystals, our DFT code's and VASP's mean charges of an element differed by 0.01 e in the median, and by about 0.3 e at most, in perchlorates, where our DFT code's match a calculation with all the electrons."}, "notes": ["A Bader charge is not an oxidation state: in a salt it's usually smaller, and in an alloy it also counts how the atoms share the space.", "Our own script averages the atoms' charges, and gives any maximum of the density on a bond between two like atoms of a non-metal or metalloid to those atoms.", "Electrons between the atoms, as in an electride, count as an atom's unless the density has a maximum there.", "The values leave out spin–orbit coupling."], "values": {"mean_charges_e": {"Zr": 1.64, "Ga": -1.11, "C": -2.21, "Sb": -1.04}, "mean_basin_volumes_Å3": {"Zr": 14.0, "Ga": 25.7, "C": 15.0, "Sb": 28.2}}, "structure": {"cell": {"a": 3.382, "c": 14.121}, "sites": [["Zr", "2g", 0, 0, 0.3354], ["Zr", "2h", "1/3", "2/3", 0.1588], ["Ga", "1a", 0, 0, 0], ["C", "2i", "2/3", "1/3", 0.2471], ["Sb", "1d", "1/3", "2/3", 0.5]], "relaxed_in": "r²SCAN", "starting_structure": "a calculated one from the Open Quantum Materials Database"}, "ground_state": {"method": "r²SCAN", "program": "our DFT code", "energy_above_hull_meV_per_atom": 50, "magnetic_order": "none"}, "run_times": {"this_property": ["Our DFT code, r²SCAN single point with Bader charges (8 atoms, 900 k-points): 24 s on 4 vCPUs (AMD EPYC)."]}}